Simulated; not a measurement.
{"formula": "NaI3O8", "space_group": "P-4", "property": "point defect", "of": {"defect": "Cl on O's site", "site": ["O", "4h", 0.2682, 0.4272, 0.7873]}, "method": {"name": "HSE06 supercell at one k-point, with the atoms held where r²SCAN left them after a search in PBEsol, and corrected for its size", "program": "VASP 6.6.1, with our DFT code for the band gap and the permittivities, and pydefect 0.10.1 for the correction"}, "notes": ["Only the nearest neighbours are listed, so longer bonds may be left out.", "The remaining notes are on the crystal's structure and ground state.", "The gap in r²SCAN is typically 20 to 30% too narrow, by our tests."], "caution": "Some of these results are doubtful; see the notes after them.", "structure": {"cell": {"a": 8.15, "c": 5.766}, "sites": [["Na", "1a", 0, 0, 0], ["Na", "1c", 0.5, 0.5, 0], ["I", "2g", 0, 0.5, 0.1059], ["I", "4h", 0.23, 0.2482, 0.613], ["O", "4h", 0.0133, 0.2257, 0.6583], ["O", "4h", 0.0891, 0.7343, 0.1412], ["O", "4h", 0.1675, 0.4472, 0.3017], ["O", "4h", 0.2682, 0.4272, 0.7873]], "relaxed_in": "r²SCAN", "starting_structure": "a calculated one from the Materials Project"}, "values": {"host_band_gap_eV": 4.65, "stable_charges": [1, -1], "transition_levels": [{"charges": "+1/-1", "above_valence_band_eV": 2.69, "below_conduction_band_eV": 1.96}]}, "ground_state": {"method": "r²SCAN", "program": "our DFT code", "energy_above_hull_meV_per_atom": 0, "magnetic_order": "none"}, "notes_on_the_results": {"notes": ["Charges from +1 to −1 were calculated, in a supercell of 48 atoms whose images lie 10.0 Å apart. There, at one mean-value k-point, away from Γ, VASP relaxed twelve defect structures with PBEsol, and then, with r²SCAN, the best at each charge that the defect held. A relaxation stops, often at its first step in the second functional, once it is predicted to gain under 4 meV more in the first or 8 meV in the second, and that gain is counted. One that runs out of steps may have up to 50 meV left. The size correction (after Kumagai and Oba) uses a static permittivity of 7.1 to 17.6 by axis. Of three sites it is on the one that is lowest at a charge of +1, by 0.68 and 0.71 eV in PBEsol. Its other charges were started only there, and on another site its levels may differ. Of the four sites that O has, only three were calculated.", "VASP then ran HSE06 on three of the defect's structures and on the perfect cell, with the atoms held. Those are the states that were stable in r²SCAN or might become so, and the hybrid hasn't tested any other charge. The valence-band top is the perfect cell's highest level, moved by r²SCAN's step from its k-point to the true top, and the gap of 4.6 eV is HSE06's by our DFT code. These values leave out spin–orbit coupling, which narrows the ground state's gap by 0.09 eV.", "As the Fermi level rises through the gap, the defect's charge goes from +1 to −1. (+1/−1) lies 2.69 eV above the valence-band top and 1.96 eV below the conduction-band bottom. It takes more than one electron at once (negative U), and there the charge 0 lies 0.26 eV higher.", "Counting from the valence-band top, the study from r²SCAN's energies, in the same gap, has (+1/−1) at 2.69 eV.", "At a charge of +1, it has 1 I at 2.49 Å, 1 Na at 2.70 Å and 1 O at 3.03 Å, where O had 1 I at 1.80 Å, 1 Na at 2.33 Å and 1 O at 2.92 Å, and lies 0.4 Å off the site. At a charge of −1, it has 1 Na at 2.60 Å, 2 I at 2.82 to 2.94 Å and 3 O at 3.10 to 3.14 Å, where O had 2 I at 1.80 to 2.92 Å, 1 Na at 2.33 Å and 2 O at 2.92 to 3.08 Å, and lies 0.7 Å off the site, and one O atom has moved 0.9 Å off its site.", "At a charge of −1, HSE06 leaves a force of 1.2 eV/Å, net of any in the perfect cell, on an atom, so that state might gain up to some tenths of an eV by relaxing.", "HSE06 often makes so wide a gap too narrow, by a few tenths of an eV or, in the widest, by over 2 eV, so levels may lie further from one edge or both than is given, and one just inside the true gap may be missed."], "on_the_method": {"known_error": "Twenty donors' levels were 0.13 eV from measured ones on average, but the eight deeper than 0.1 eV were 0.3 off and the worst 1.2."}}, "run_times": {"this_property": ["Our DFT code, r²SCAN single point (24 atoms, 24 k-points): 20 s on 4 vCPUs (Intel Xeon).", "Our DFT code, HSE06 single point with band energies (24 atoms, 16 k-points, bands at 2 k-points): 1.9 min on 16 vCPUs (AMD EPYC).", "Our DFT code, r²SCAN single point with band energies (24 atoms, 54 k-points, bands at 4 k-points): 25 s on 4 vCPUs (AMD EPYC).", "Our DFT code, r²SCAN DFPT Γ-point phonons, permittivity and Born charges with their ground state (24 atoms, 24 k-points, 96-point k-mesh for the field's response in a reduced basis): 22 min on 16 vCPUs (Intel Xeon).", "pydefect, finite-size charge corrections, 13 runs: 1 to 3 s each on 4 vCPUs, summing to 26 s.", "Its runs, timed or not, include those on the perfect crystal, and the semilocal search for the defect's structures."]}}